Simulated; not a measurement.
{"formula": "SbSe", "space_group": "C2/m", "property": "orbital make-up of the electronic states", "method": {"name": "r²SCAN+rVV10, with Löwdin's projections of the states", "program": "our DFT code", "known_error": "In our tests on 61 crystals, our DFT code and VASP agreed within 0.05 eV on a centre and 1 point on a share nine times in ten, but another choice of orbitals often changes a share by 10 to 60% of itself, and typically moves a centre by 0.1 eV, or by 0.3 for an early metal's d and 0.7 for a metal's p."}, "notes": ["Our DFT code projects the states on free atoms' orbitals, made orthogonal by Löwdin's method, and our own script averages over energy, so counts and shares are approximate.", "A shell's centre is the mean energy of the middle 80% of its filled states, over all its element's atoms, and its marks are the means around their 10% and 90% points. Its count includes its share of the bonds, so a formally empty shell has one too.", "Energies are from the Fermi level, and states are counted down to −17 eV. A shell may have gaps between its marks, so its centre is a mean and needn't be a level. Weight in a distant band can pull a mark far out, and the centre too.", "Densities of states are of both spins, and are converged to about 5%, except beside narrow peaks and in dips. Those at the Fermi level are averaged over about 0.1 eV, so beside a steep edge they take in its tail.", "The rest of the states lies in shells that aren't named, such as most elements' outer s, or in no orbital, as between the atoms.", "These states are calculated without spin–orbit coupling, which would split Sb 5p and Se 4p."], "caution": "The crystal's structure or ground state is in some doubt; see the notes after the results.", "values": {"filled_shells": {"Sb 5s": {"electrons_per_atom": 1.8, "centre_eV": -9.27, "lower_mark_eV": -13.0, "upper_mark_eV": -3.3}, "Sb 5p": {"electrons_per_atom": 2.8, "centre_eV": null, "lower_mark_eV": null, "upper_mark_eV": -1.2}, "Se 4p": {"electrons_per_atom": 4.4, "centre_eV": -3.48, "lower_mark_eV": -6.9, "upper_mark_eV": -1.6}}, "states_at_the_fermi_level_per_eV_per_atom": 0.075, "mean_states_per_eV_per_atom_in_ranges_from_the_fermi_level": {"−1.5 to 0 eV": 0.28, "−0.3 to 0 eV": 0.11, "0 to 0.3 eV": 0.069, "0 to 1.5 eV": 0.42}, "shares_at_the_fermi_level_percent": {"Sb 5p": 46, "Se 4p": 38, "Sb 5s": 7, "the rest": 8}, "states_at_the_fermi_level_per_eV_per_atom_of_its_element": {"Sb 5s": 0.011, "Sb 5p": 0.07, "Se 4p": 0.057}}, "structure": {"cell": {"a": 14.221, "b": 3.942, "c": 4.248, "beta": 97.05}, "sites": [["Sb", "4i", 0.1016, 0, 0.1062], ["Se", "4i", 0.3615, 0, 0.2785]], "relaxed_in": "r²SCAN+rVV10", "starting_structure": "a calculated one from the Alexandria database"}, "ground_state": {"method": "r²SCAN+rVV10", "program": "our DFT code", "energy_above_hull_meV_per_atom": 90, "magnetic_order": "none"}, "notes_on_the_results": {"notes": ["Part of Sb 5p lies far down, among the s bands, which pull its lower mark down to −10.1 eV, and can pull its centre too, which comes out at −4.00 eV, so neither is given as a value.", "Within 1.5 eV of the Fermi level the density of states, per eV and atom and averaged over about 0.1 eV, is highest (0.77) at the upper end of that range. Within 1.5 eV of the Fermi level it is lowest (0.055) at +0.10 eV.", "The remaining notes are on the crystal's structure and ground state.", "Another structure of this formula, one built by analogy with a form of BiSe, in space group P-3m1, whose strongest bonds, judged by their lengths, form layers, lies 68 meV per atom below the crystal."]}, "run_times": {"this_property": ["Our DFT code, r²SCAN+rVV10 single point with density of states (4 atoms, 9×9×9 k-mesh, 4,624-point k-mesh for the density of states): 27 s on 16 vCPUs (AMD EPYC)."]}}